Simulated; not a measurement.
{"formula": "Ca5Zn3", "space_group": "I4/mcm", "property": "Raman spectrum", "method": {"name": "harmonic modes at Γ, from force constants by displacements in r²SCAN", "program": "The DFT code, with our own scripts for the modes and their symmetries", "known_error": "In our tests on 8 metals, half of 23 measured Raman lines were met within 2.1%, but three were 13 to 15% off."}, "notes": ["The lines' areas aren't calculated.", "Scattering by magnons is left out.", "The k-points can move a metal's low modes far: in our tests a denser mesh raised one by half in one metal, and made a large imaginary one real in another.", "Wavevectors q are in the reciprocal axes of the conventional cell."], "caution": "Some of these results are doubtful; see the notes after them.", "values": {"lines_allowed_by_symmetry": 13, "strongest_line_cm-1": null, "strongest_line_percent_of_area": null, "strongest_line_efficiency_1e-9_per_cm_per_sr": null, "total_efficiency_1e-9_per_cm_per_sr": null, "lines": [{"frequency_cm-1": 79, "symmetry": "Eg", "kinetic_energy_and_motion": "Zn 90%"}, {"frequency_cm-1": 93, "symmetry": "B1g", "kinetic_energy_and_motion": "Zn 86%"}, {"frequency_cm-1": 93, "symmetry": "Eg", "kinetic_energy_and_motion": "Zn 97%"}, {"frequency_cm-1": 104, "symmetry": "Eg", "kinetic_energy_and_motion": "Ca 92%"}, {"frequency_cm-1": 123, "symmetry": "B1g", "kinetic_energy_and_motion": "Ca 86%"}, {"frequency_cm-1": 125, "symmetry": "A1g", "kinetic_energy_and_motion": "Ca 82%, Zn 18%"}, {"frequency_cm-1": 127, "symmetry": "B2g", "kinetic_energy_and_motion": "Ca 85%, Zn 15%"}, {"frequency_cm-1": 141, "symmetry": "Eg", "kinetic_energy_and_motion": "Ca 96%"}, {"frequency_cm-1": 156, "symmetry": "A1g", "kinetic_energy_and_motion": "Ca 66%, Zn 34%"}, {"frequency_cm-1": 159, "symmetry": "B2g", "kinetic_energy_and_motion": "Zn 60%, Ca 40%"}, {"frequency_cm-1": 171, "symmetry": "Eg", "kinetic_energy_and_motion": "Ca 99%"}, {"frequency_cm-1": 176, "symmetry": "A1g", "kinetic_energy_and_motion": "Ca 52%, Zn 48%"}, {"frequency_cm-1": 185, "symmetry": "B2g", "kinetic_energy_and_motion": "Ca 76%, Zn 24%"}], "optical_modes_by_where_symmetry_allows_them": {"Raman": "3A1g + 2B1g + 3B2g + 5Eg", "infrared": "4A2u + 7Eu", "neither Raman nor infrared": "2A1u + 3A2g + 3B1u + B2u"}}, "structure": {"cell": {"a": 7.784, "c": 15.521}, "sites": [["Ca", "4c", 0, 0, 0], ["Ca", "16l", 0.1735, 0.6735, 0.1471], ["Zn", "4a", 0, 0, 0.25], ["Zn", "8h", 0.3868, 0.8868, 0]], "relaxed_in": "r²SCAN", "starting_structure": "a calculated one from the Materials Project"}, "ground_state": {"method": "r²SCAN", "program": "dft", "energy_above_hull_meV_per_atom": 0, "magnetic_order": "ferromagnetic"}, "notes_on_the_results": {"notes": ["The run for the vibrations, on its own k-mesh and smearing, lost the crystal's weak moments. The largest, on Zn, went from 0.192 to 0.000 μB. So these frequencies aren't those of the crystal's own magnetic state, which may have others.", "In r²SCAN the crystal has no gap, so any laser would be in resonance.", "Its harmonic spectrum, by frozen waves, has a mode of 34i cm⁻¹ at the zone-boundary point q = (0, 0, 1), so the crystal may distort at 0 K, and all of this is for the undistorted structure. r²SCAN can invent an imaginary mode in a magnetic metal: in our test it gave a stable ferromagnet (hcp Co) a large one, in two programs.", "The remaining notes are on the crystal's structure and ground state.", "DFT often gives a metal weak moments that the real one lacks, so this one's may not be real."]}, "run_times": {"this_property": ["r²SCAN finite-difference Γ-point phonons with their ground state (16 atoms, 200 k-points, spin-polarised): 12 min on 16 vCPUs (AMD EPYC)."]}}